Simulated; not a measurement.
{"formula": "CH4N3Rb", "space_group": "Pnma", "property": "phonon spectrum", "method": {"name": "harmonic phonons by finite displacements in r²SCAN+rVV10", "program": "The DFT code for the forces and phonopy 4.13 for the interpolation, with our own scripts for the force constants and sums", "known_error": "In our tests of r²SCAN on insulators without moments, the highest optical frequency at Γ, without any longitudinal shift, was typically 1.3% from the measured one (91 crystals) and the entropy at 298 K 1.2% (62), with nine in ten within about 6 and 4%, but one soft polar mode was 30% too low."}, "notes": ["The force constants are from frozen waves at 8 distinct wavevectors, on a superlattice that is at least 13 Å across.", "The LO–TO splitting is from Born charges and ε∞ found by perturbation theory with r²SCAN.", "The sums over the modes are given whether or not the crystal survives to each temperature, and leave out anharmonicity and thermal expansion.", "An instability between the calculated wavevectors could be missed, as could a weak one to a uniform strain.", "The Debye temperature is that of a Debye spectrum with the same mean frequency, and can lie far from the usual one, which rests on the sound waves.", "The dispersion's lines are in the reciprocal axes of the conventional cell, and run from Γ up to the wave that doubles the primitive cell. A point with * is interpolated, which is least sure for the lowest branches, and can make a real mode imaginary. At ζ = 0 the longitudinal modes have their shift for that direction. Only the lowest and the highest modes are listed, and … stands for the rest.", "Wavevectors q are in the reciprocal axes of the conventional cell.", "The remaining notes are on the crystal's structure and ground state.", "The gap in r²SCAN+rVV10 is typically 20 to 30% too narrow, by our tests."], "structure": {"cell": {"a": 6.871, "b": 6.976, "c": 7.408}, "sites": [["Rb", "4c", 0.0261, 0.25, 0.074], ["C", "4c", 0.1424, 0.25, 0.6275], ["N", "4c", 0.0198, 0.25, 0.48], ["N", "8d", 0.1969, 0.0765, 0.6861], ["H", "8d", 0.0476, 0.6262, 0.56], ["H", "8d", 0.2031, 0.593, 0.2866]], "relaxed_in": "r²SCAN+rVV10", "starting_structure": "a measured one from the Crystallography Open Database"}, "values": {"has_imaginary_modes": false, "highest_frequency_cm-1": 3463, "optical_frequencies_at_gamma_cm-1": [46, 55, 60, 68, 81, 82, 83, 84, 85, 88, 91, 93, 116, 122, 123, 126, 126, 131, 147, 148, 155, 156, 167, 170, 174, 182, 187, 189, 199, 199, 207, 233, 243, 586, 592, 597, 603, 604, 606, 608, 610, 638, 638, 654, 655, 684, 704, 736, 755, 768, 769, 772, 773, 805, 805, 811, 814, 837, 844, 881, 903, 982, 982, 990, 992, 1118, 1119, 1165, 1168, 1190, 1206, 1213, 1215, 1217, 1217, 1226, 1231, 1472, 1481, 1487, 1497, 1516, 1521, 1524, 1543, 1697, 1697, 1751, 1752, 3221, 3226, 3253, 3265, 3335, 3336, 3336, 3337, 3452, 3452, 3453, 3454, 3461, 3461, 3463, 3463], "frequencies_at_zone_boundary_cm-1": {"q = (0, 0, 1/2)": [32, 32, 58, 58, 61, 61, 72, 72, 80, 80, 84, 84, 88, 88, 92, 92, 124, 124, 131, 131, 149, 149, 157, 157, 159, 159, 167, 167, 182, 182, 204, 204, 207, 207, 236, 236, 595, 595, 600, 600, 603, 603, 610, 610, 635, 635, 671, 671, 678, 678, 753, 753, 765, 765, 800, 800, 806, 806, 820, 820, 831, 831, 894, 894, 981, 981, 992, 992, 1118, 1118, 1168, 1168, 1209, 1209, 1212, 1212, 1216, 1216, 1227, 1227, 1485, 1485, 1490, 1490, 1510, 1510, 1539, 1539, 1702, 1702, 1752, 1752, 3224, 3224, 3265, 3265, 3335, 3335, 3336, 3336, 3453, 3453, 3454, 3454, 3462, 3462, 3463, 3463], "q = (0, 1/2, 0)": [44, 44, 45, 45, 72, 72, 74, 74, 79, 79, 89, 89, 92, 92, 108, 108, 120, 120, 133, 133, 150, 150, 155, 155, 155, 155, 170, 170, 183, 183, 192, 192, 230, 230, 238, 238, 590, 590, 593, 593, 606, 606, 610, 610, 641, 641, 666, 666, 691, 691, 716, 716, 767, 767, 768, 768, 808, 808, 824, 824, 861, 861, 880, 880, 986, 986, 987, 987, 1142, 1142, 1158, 1158, 1196, 1196, 1208, 1208, 1218, 1218, 1229, 1229, 1484, 1484, 1488, 1488, 1524, 1524, 1570, 1570, 1717, 1717, 1718, 1718, 3232, 3232, 3236, 3236, 3344, 3344, 3362, 3362, 3452, 3452, 3454, 3454, 3461, 3461, 3463, 3463], "q = (1/2, 0, 0)": [47, 47, 56, 56, 65, 65, 67, 67, 76, 76, 82, 82, 95, 95, 99, 99, 122, 122, 133, 133, 143, 143, 156, 156, 160, 160, 179, 179, 180, 180, 196, 196, 204, 204, 236, 236, 593, 593, 598, 598, 601, 601, 610, 610, 642, 642, 665, 665, 683, 683, 745, 745, 764, 764, 786, 786, 811, 811, 822, 822, 829, 829, 892, 892, 982, 982, 991, 991, 1118, 1118, 1168, 1168, 1199, 1199, 1213, 1213, 1225, 1225, 1226, 1226, 1490, 1490, 1496, 1496, 1503, 1503, 1532, 1532, 1702, 1702, 1751, 1751, 3224, 3224, 3265, 3265, 3336, 3336, 3336, 3336, 3453, 3453, 3453, 3453, 3462, 3462, 3463, 3463], "q = (1/2, 0, 1/2)": [50, 50, 50, 50, 53, 53, 64, 64, 74, 74, 94, 94, 94, 94, 99, 99, 124, 124, 134, 134, 151, 151, 155, 155, 158, 158, 179, 179, 181, 181, 194, 194, 202, 202, 238, 238, 588, 588, 600, 600, 608, 608, 609, 609, 648, 648, 659, 659, 675, 675, 744, 744, 771, 771, 790, 790, 814, 814, 824, 824, 825, 825, 891, 891, 982, 982, 992, 992, 1118, 1118, 1168, 1168, 1210, 1210, 1215, 1215, 1216, 1216, 1224, 1224, 1492, 1492, 1498, 1498, 1503, 1503, 1530, 1530, 1702, 1702, 1752, 1752, 3224, 3224, 3263, 3263, 3336, 3336, 3336, 3336, 3453, 3453, 3453, 3453, 3462, 3462, 3463, 3463], "q = (0, 1/2, 1/2)": [55, 55, 60, 60, 64, 64, 73, 73, 76, 76, 82, 82, 85, 85, 107, 107, 123, 123, 133, 133, 149, 149, 156, 156, 162, 162, 166, 166, 189, 189, 193, 193, 224, 224, 249, 249, 589, 589, 592, 592, 607, 607, 611, 611, 638, 638, 668, 668, 709, 709, 713, 713, 768, 768, 775, 775, 799, 799, 828, 828, 858, 858, 880, 880, 986, 986, 987, 987, 1147, 1147, 1147, 1147, 1201, 1201, 1209, 1209, 1213, 1213, 1232, 1232, 1478, 1478, 1499, 1499, 1512, 1512, 1570, 1570, 1717, 1717, 1720, 1720, 3230, 3230, 3237, 3237, 3345, 3345, 3357, 3357, 3452, 3452, 3454, 3454, 3461, 3461, 3463, 3463], "q = (1/2, 1/2, 1/2)": [55, 55, 55, 55, 74, 74, 74, 74, 80, 80, 80, 80, 99, 99, 99, 99, 136, 136, 136, 136, 146, 146, 146, 146, 164, 164, 164, 164, 190, 190, 190, 190, 236, 236, 236, 236, 593, 593, 593, 593, 607, 607, 607, 607, 654, 654, 654, 654, 704, 704, 704, 704, 774, 774, 774, 774, 816, 816, 816, 816, 868, 868, 868, 868, 986, 986, 986, 986, 1145, 1145, 1145, 1145, 1206, 1206, 1206, 1206, 1222, 1222, 1222, 1222, 1489, 1489, 1489, 1489, 1539, 1539, 1539, 1539, 1719, 1719, 1719, 1719, 3233, 3233, 3233, 3233, 3349, 3349, 3349, 3349, 3453, 3453, 3453, 3453, 3462, 3462, 3462, 3462], "q = (1/2, 1/2, 0)": [58, 58, 58, 58, 72, 72, 72, 72, 83, 83, 83, 83, 93, 93, 93, 93, 138, 138, 138, 138, 154, 154, 154, 154, 161, 161, 161, 161, 184, 184, 184, 184, 235, 235, 235, 235, 590, 590, 590, 590, 609, 609, 609, 609, 652, 652, 652, 652, 705, 705, 705, 705, 772, 772, 772, 772, 813, 813, 813, 813, 871, 871, 871, 871, 986, 986, 986, 986, 1147, 1147, 1147, 1147, 1202, 1202, 1202, 1202, 1224, 1224, 1224, 1224, 1488, 1488, 1488, 1488, 1541, 1541, 1541, 1541, 1718, 1718, 1718, 1718, 3234, 3234, 3234, 3234, 3350, 3350, 3350, 3350, 3453, 3453, 3453, 3453, 3462, 3462, 3462, 3462]}, "dispersion_cm-1": {"(ζ, 0, 0)": {"ζ = 0": [0, 0, 0, 46, 55, 68, 74, 81, 82, 83, 84, 85, 88, 91, 96, 116, 122, "…", 3454, 3461, 3463, 3463, 3463], "ζ = 1/4*": [26, 34, 46, 49, 58, 67, 70, 71, 76, 79, 84, 86, 91, 93, 93, "…", 3453, 3454, 3462, 3463, 3463, 3463], "ζ = 1/2": [47, 47, 56, 56, 65, 65, 67, 67, 76, 76, 82, 82, 95, 95, 99, 99, 122, 122, 133, 133, 143, 143, 156, 156, 160, 160, 179, 179, 180, 180, "…", 3336, 3336, 3453, 3453, 3453, 3453, 3462, 3462, 3463, 3463]}, "(0, ζ, 0)": {"ζ = 0": [0, 0, 0, 46, 55, 60, 68, 81, 82, 83, 85, 88, 91, 93, 106, 116, 122, "…", 3454, 3461, 3461, 3463, 3463], "ζ = 1/4*": [19, 26, 47, 57, 59, 63, 64, 79, 81, 83, 84, 89, 93, 95, 108, "…", 3454, 3461, 3461, 3463, 3463], "ζ = 1/2": [44, 44, 45, 45, 72, 72, 74, 74, 79, 79, 89, 89, 91, 91, 108, 108, 120, 120, 133, 133, 150, 150, 155, 155, 155, 155, 170, 170, 183, 183, "…", 3362, 3362, 3452, 3452, 3454, 3454, 3461, 3461, 3463, 3463]}, "(0, 0, ζ)": {"ζ = 0": [0, 0, 0, 46, 55, 60, 68, 81, 82, 84, 85, 85, 88, 91, 93, 116, 123, "…", 3454, 3461, 3461, 3463, 3463], "ζ = 1/4*": [17, 32, 42, 44, 57, 63, 67, 77, 80, 82, 83, 86, 88, 89, 93, "…", 3454, 3461, 3461, 3463, 3463], "ζ = 1/2": [32, 32, 58, 58, 61, 61, 73, 73, 80, 80, 84, 84, 88, 88, 92, 92, 124, 124, 131, 131, 149, 149, 157, 157, 159, 159, 167, 167, 182, 182, "…", 3336, 3336, 3453, 3453, 3454, 3454, 3462, 3462, 3463, 3463]}}, "density_of_states": {"bin_width_cm-1": 200, "percent_of_modes": [29, 4, 3, 15, 11, 4, 7, 7, 4, 0, 0, 0, 0, 0, 0, 0, 7, 7]}, "mean_frequency_cm-1": 1073, "mean_frequency_by_element_cm-1": {"Rb": 79, "C": 954, "N": 583, "H": 1720}, "debye_temperature_of_the_mean_frequency_K": 2059, "widest_gap_cm-1": 1469, "branch_groups": [{"branches": 36, "range_cm-1": [0, 249], "kinetic_energy_percent": {"N": 55, "Rb": 33}}, {"branches": 8, "range_cm-1": [584, 616], "kinetic_energy_percent": {"N": 66, "H": 26}}, {"branches": 20, "range_cm-1": [635, 903], "kinetic_energy_percent": {"H": 75, "C": 16}}, {"branches": 4, "range_cm-1": [981, 992], "kinetic_energy_percent": {"N": 84, "H": 15}}, {"branches": 4, "range_cm-1": [1118, 1168], "kinetic_energy_percent": {"H": 78, "N": 19}}, {"branches": 8, "range_cm-1": [1190, 1240], "kinetic_energy_percent": {"H": 65, "N": 26}}, {"branches": 8, "range_cm-1": [1472, 1588], "kinetic_energy_percent": {"C": 57, "H": 24, "N": 18}}, {"branches": 4, "range_cm-1": [1697, 1752], "kinetic_energy_percent": {"H": 85, "N": 13}}, {"branches": 4, "range_cm-1": [3221, 3279], "kinetic_energy_percent": {"H": 96}}, {"branches": 4, "range_cm-1": [3335, 3374], "kinetic_energy_percent": {"H": 90, "N": 10}}, {"branches": 4, "range_cm-1": [3452, 3454], "kinetic_energy_percent": {"H": 93}}, {"branches": 4, "range_cm-1": [3461, 3463], "kinetic_energy_percent": {"H": 94}}], "zero_point_energy_meV_per_atom": 199.6, "vibrational_free_energy_meV_per_atom": {"50 K": 199, "100 K": 197, "200 K": 189, "298 K": 176, "600 K": 115, "1000 K": -5}, "vibrational_entropy_J_per_K_mol_atoms": {"50 K": 2.0, "100 K": 5.4, "200 K": 10.5, "298 K": 14.5, "600 K": 24.1, "1000 K": 33.4}, "isochoric_heat_capacity_J_per_K_mol_atoms": {"50 K": 3.5, "100 K": 6.2, "200 K": 8.8, "298 K": 11.2, "600 K": 16.4, "1000 K": 19.7}, "isochoric_specific_heat_at_298_K_J_per_g_K": 0.702, "mean_on_site_force_constant_N_per_m": {"Rb": 38, "C": 846, "N": 643, "H": 255}, "rms_displacement_along_one_axis_at_298_K_Å": {"Rb": 0.147, "C": 0.124, "N": 0.151, "H": 0.185}, "rms_displacement_along_one_axis_at_0_K_Å": {"Rb": 0.054, "C": 0.06, "N": 0.075, "H": 0.134}, "rms_displacement_by_axis_at_298_K_Å": {"Rb": {"a": 0.15, "b": 0.147, "c": 0.143}, "C": {"a": 0.121, "b": 0.123, "c": 0.128}, "N": {"a": 0.165, "b": 0.128, "c": 0.157}, "H": {"a": 0.193, "b": 0.17, "c": 0.191}}}, "ground_state": {"method": "r²SCAN+rVV10", "program": "dft", "energy_above_hull_meV_per_atom": 0, "magnetic_order": "none"}, "notes_on_the_results": {"notes": ["The optical frequencies at Γ are without the shift of the longitudinal modes, which takes none above the highest.", "The zone's boundary is listed only where a wave doubles the cell. The softest mode there has 68% of its kinetic energy on Rb and 23% on N, and moves the atoms mostly along b. Rb moves furthest."]}, "run_times": {"this_property": ["r²SCAN+rVV10 single point (36 atoms, 32 k-points): 20 s on 4 vCPUs (AMD EPYC).", "r²SCAN+rVV10 single point, 131 runs: from 5 s (36 atoms, 32 k-points) to 27 s (72 atoms, 16 k-points) on 16 vCPUs, summing to 33 min.", "r²SCAN DFPT permittivity and Born charges with their ground state (36 atoms, 36 k-points, further k-points of its own for the field's response): 14 s on 16 vCPUs (AMD EPYC).", "phonopy, phonon spectrum and thermal properties from given force constants (36 atoms): 16 s on 4 vCPUs (Intel Xeon).", "phonopy, phonon density of states from given force constants (36 atoms): 3 s on 4 vCPUs (Intel Xeon).", "phonopy, phonon dispersion from given force constants (36 atoms): 2 s on 4 vCPUs (Intel Xeon).", "Together these used 9.0 vCPU-hours."]}}